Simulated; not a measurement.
{"formula": "CeSn3", "space_group": "Pm-3m", "property": "surface energy and work function", "of": {"face": "(1 0 0)", "termination": "half a plane of CeSn, with 2 Sn at 2.35 Å beneath it as cut"}, "method": {"name": "r²SCAN on a slab", "program": "dft", "known_error": "In our r²SCAN tests on four faces of Fe and Ni, work functions were 0.25 to 1.0 eV too low, and Fe's mean surface energy matched measurement; other magnets' are untested."}, "notes": ["The slab was started in the crystal's magnetic order, and no other was tried at the face.", "Its f electrons can settle in other orbitals than the crystal's, which isn't checked directly. In our tests that moved a metal's surface energy by about 0.1 J/m², and made an oxide's far too high.", "The surface stress is rough: in our test on one face of a metal, it went from 0.8 to 1.9 N/m with the mesh and the thickness.", "The moments are sizes, for each element's outermost atoms, however deep those lie. Each is within a sphere whose radius is about 0.4 of its atom's shortest bond, so a change in that bond at the face changes the value by that alone.", "The cut leaves half of one plane on each side, and a face that ends in a whole plane can have very different values.", "The cut breaks 26.5 Ce–Sn (3.34 to 3.36 Å) and 17.7 Sn–Sn (3.34 Å) bonds per nm², for the two new faces together.", "The slab is bare and stoichiometric. A learned potential (PET-OMat) chose its cut and starting positions, from which r²SCAN relaxed it. A reconstruction may have been missed, and no other thickness was tried.", "The values leave out spin–orbit coupling.", "The remaining notes are on the crystal's structure and ground state.", "r²SCAN leaves the 4f electron of trivalent Ce at the Fermi level, which can make an insulator a metal. A partly filled 4f shell has several states in r²SCAN, and a calculation can end in one that is up to 0.1 eV per atom above the lowest.", "r²SCAN can give a metal moments that are too large, or that the real one lacks, and can choose the wrong order."], "caution": "Some of these results are doubtful; see the notes after them.", "values": {"surface_energy_J_per_m2": 0.91, "work_function_eV": 2.91, "tensile_surface_stress_averaged_over_directions_N_per_m": 0.8, "outer_atoms_move_out_from_slab_middle_A": {"Ce": -0.39, "Sn": -0.25}, "moment_within_spheres_of_topmost_atoms_μB": {"Ce": 1.13}, "their_moment_within_spheres_in_the_crystal_μB": {"Ce": 0.94}}, "structure": {"cell": {"a": 4.737}, "sites": [["Ce", "1a", 0, 0, 0], ["Sn", "3c", 0, 0.5, 0.5]], "relaxed_in": "r²SCAN", "starting_structure": "a measured one from the Crystallography Open Database", "slab": {"atoms": 24, "thickness_A": 14.1, "surface_cell": {"a": 6.73, "b": 6.73, "gamma": 90.0}}}, "ground_state": {"method": "r²SCAN", "program": "dft", "energy_above_hull_meV_per_atom": 0, "magnetic_order": "ferromagnetic", "kind_of_order_is_decided_in_this_method": false}, "notes_on_the_results": {"notes": ["Those differ slightly, which adds to the error of any difference between the runs, and can by itself fail a check.", "Another cut of this face gives 0.72 J/m², as the mean of its two sides.", "The remaining notes are on the crystal's structure and ground state.", "The magnetic order is undecided, since the lowest states are too close to rank with confidence.", "A distortion to a lower symmetry strains the crystal by up to 0.8%, which is averaged out in the structure that is given.", "Spin–orbit coupling takes the ground state's density of states at the Fermi level from 0.76 to 0.31 per eV per atom. So large a change may come from a sharp peak, and is then unreliable."]}, "run_times": {"this_property": ["The learned potential PET-OMat, first guess at the structure, which DFT may not use (8 atoms): 10 s on 4 vCPUs (AMD EPYC).", "The learned potential PET-OMat, screening and relaxations of candidate slabs, 3 runs (at most 96 atoms): from 25 s (1 face) to 66 s (9 faces) on 16 vCPUs, summing to 2.1 min.", "r²SCAN relaxation in a fixed cell, 5 runs (spin-polarised, cell with vacuum): from 8.7 min (16 atoms, 48 k-points, 4 steps) to 33 min (32 atoms, 24 k-points, 4 steps) on 16 vCPUs (AMD EPYC), summing to 98 min.", "r²SCAN single point, 5 runs (spin-polarised): from 8.7 min (16 atoms, 540 k-points) to 31 min (32 atoms, 54 k-points, cell with vacuum) on 16 vCPUs, summing to 76 min.", "r²SCAN single point (8 atoms, 1,080 k-points, spin-polarised): 31 min on 4 vCPUs (Intel Xeon Platinum 8175M).", "r²SCAN single point (32 atoms, 54 k-points, spin-polarised, cell with vacuum): 61 s on one H100 GPU.", "r²SCAN relaxation in a fixed cell (24 atoms, 36 k-points, spin-polarised, cell with vacuum, 5 steps): 7.2 min on 4 vCPUs (Intel Xeon Platinum 8259CL).", "r²SCAN single point, 2 runs (spin-polarised): 2.3 min (8 atoms, 1,134 k-points) and 6.6 min (24 atoms, 81 k-points, cell with vacuum) on 4 vCPUs (Intel Xeon).", "r²SCAN single point (8 atoms, 1,080 k-points, spin-polarised): 43 s on 16 vCPUs (AMD EPYC).", "Together these used 50 vCPU-hours and 61 s of an H100.", "These runs were for 6 cuts of its faces together."]}}